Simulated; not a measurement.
{"formula": "Zn4Se3S", "space_group": "R3m", "property": "point defect", "of": {"defect": "F on S's site"}, "method": {"name": "r²SCAN supercell at one k-point, searched from several starting structures in PBEsol, corrected for its size, and set against HSE06's band edges", "program": "VASP 6.6.1, with our DFT code for the band edges and the permittivity, and pydefect 0.10.1 for the correction", "known_error": "Twenty donors' levels were 0.15 eV from measured ones on average, but the seven deeper than 0.1 eV were 0.4 off and the worst 1.4; formation energies were 0.5 eV off for Schottky and Frenkel pairs, nearly all in halides, and a like calculation of neutral oxygen vacancies was 0.8 eV off."}, "notes": ["Charges from +1 to −1 were calculated, in a supercell of 56 atoms whose images lie 10.5 Å apart. There, at one mean-value k-point, away from Γ, VASP relaxed twelve defect structures with PBEsol, and then, with r²SCAN, the best at each charge that the defect held. A relaxation stops, often at its first step in the second functional, once it is predicted to gain under 4 meV more in the first or 8 meV in the second, and that gain is counted. One that runs out of steps may have up to 50 meV left. The size correction (after Kumagai and Oba) uses a static permittivity of 9.2 to 9.3 by axis.", "The remaining notes are on the crystal's structure and ground state.", "The gap in r²SCAN is typically 20 to 30% too narrow, by our tests."], "caution": "Some of these results are doubtful; see the notes after them.", "values": {"host_band_gap_eV": 2.47, "stable_charges": [1, -1], "transition_levels": [{"charges": "+1/-1", "above_valence_band_eV": 1.86, "below_conduction_band_eV": 0.61}], "formation_energy_with_fermi_level_at_valence_band_top_eV": {"+1": -0.17, "-1": 3.55}, "formation_energy_with_fermi_level_in_mid_gap_eV": 1.07, "growth_for_these_energies": {"favours_the_defect": "most", "chemical_potentials_from_elements_at_0_K_eV": {"F": -3.89, "S": -1.96}, "in_equilibrium_with": ["the phases into which the crystal would decompose, in its place", "elemental Zn", "solid ZnS from the Materials Project", "solid ZnF₂ from the Materials Project"]}}, "structure": {"cell": {"a": 3.957, "c": 38.791}, "sites": [["Zn", "3a", 0, 0, 0], ["Zn", "3a", 0, 0, 0.2482], ["Zn", "3a", 0, 0, 0.4966], ["Zn", "3a", 0, 0, 0.7448], ["Se", "3a", 0, 0, 0.3114], ["Se", "3a", 0, 0, 0.5598], ["Se", "3a", 0, 0, 0.8081], ["S", "3a", 0, 0, 0.0602]], "relaxed_in": "r²SCAN", "starting_structure": "a calculated one from the Alexandria database"}, "ground_state": {"method": "r²SCAN", "program": "our DFT code", "energy_above_hull_meV_per_atom": 9, "magnetic_order": "none"}, "notes_on_the_results": {"notes": ["Aligned by the mean electrostatic potential, HSE06's valence-band top lies 0.35 eV below r²SCAN's, and its conduction-band bottom 0.21 eV above r²SCAN's, whose gap is 1.91 eV with the supercell's settings. Unless it is said below, a deep level stays put while those edges move, so its depth changes by that edge's shift.", "The level (+1/−1) takes more than one electron at once (negative U), and there the charge 0 lies 0.29 eV higher with its electron self-trapped (and its self-interaction taken out).", "At a charge of +1, it has 3 Zn at 2.17 to 2.27 Å, where S had 4 Zn at 2.33 to 2.39 Å (of which 1 Zn is now 3.63 Å away), and lies 0.6 Å off the site. At a charge of −1, it has 2 Zn at 2.03 Å, where S had 4 Zn at 2.33 to 2.39 Å (of which 2 Zn are now 2.54 to 3.20 Å away), and lies 1.1 Å off the site, and one Zn atom has moved 0.9 Å towards the defect's site.", "These energies put the crystal 9 meV per atom above its competing phases of other formulas, which is within the functional's error, so it is taken as level with them, which narrows the chemical potentials' range or fixes them.", "The following capture's numbers are only for information, and aren't settled, since one of its two states is never stable. At a charge of 0 the defect can capture a hole from the valence-band top, which frees 2.15 eV. The atoms then move, by 5.2 amu^½ Å in mass-weighted distance, and give 0.85 eV to phonons, so the emission peaks at 1.30 eV. Of that relaxation, 0.10 eV is the correction for the cell's size, mostly for the ions' polarisation beyond it. The motion and its forces are only those within the cell. By the forces that set off that motion, the phonons' mean energy is 23 meV, and so the Huang–Rhys factor is 37. That makes the band 0.33 eV wide at half its height in the cold, and 0.51 eV at 300 K. The two states' parabolas cross 0.50 eV up, which is the classical barrier to capture without light. Any error in HSE06's gap passes into these energies. This capture is at the level (+1/0), 2.15 eV above the valence-band top and 0.32 eV below the conduction-band bottom. That isn't among the levels above, since the state at a charge of 0 misses being stable by 0.29 eV where it comes nearest. In that state the electron traps itself. 40% of its orbital is on one Zn, with 16% in all on two S and 7% on one Se nearby. The Zn's 2 bonds to S, of 2.33 to 2.37 Å, lengthen by between 0.06 and 0.14 Å, and its bond to Se, of 2.43 Å, lengthens by 0.14 Å. The Zn moves 0.27 Å relative to those neighbours. Farther out, one F at 2.26 Å moves most, by 0.85 Å outwards.", "With the Fermi level at the valence-band top, the formation energy is 1.98 eV at a charge of 0. By these runs that charge is never stable.", "F₂ is taken as no richer than at 1000 K and 1 bar, and all else is at 0 K. With the Fermi level less than 0.17 eV above the valence-band top its energy is below zero, so it would form until it had pushed the Fermi level back.", "Only the nearest neighbours are listed, so longer bonds may be left out. HSE06 often makes so wide a gap too narrow, by a few tenths of an eV or, in the widest, by over 2 eV, so levels may lie further from one edge or both than is given, and one just inside the true gap may be missed. The edges' error also passes into the formation energies of charged states, and of those with a shallow or localised carrier."]}, "run_times": {"this_property": ["Our DFT code, r²SCAN single point (8 atoms, 64 k-points): 6 s on 4 vCPUs (Intel Xeon Platinum 8488C).", "Our DFT code, HSE06 single point (8 atoms, 64 k-points): 29 s on 16 vCPUs (AMD EPYC).", "Our DFT code, r²SCAN single point with band energies (8 atoms, 121 k-points, bands at 4 k-points): 11 s on 4 vCPUs (Intel Xeon Platinum 8488C).", "Our DFT code, r²SCAN DFPT Γ-point phonons, permittivity and Born charges with their ground state (8 atoms, 100 k-points, further k-points of its own for the field's response): 3.2 min on 4 vCPUs (AMD EPYC 7R32).", "pydefect, finite-size charge corrections, 14 runs: 2 to 3 s each on 4 vCPUs (AMD EPYC), summing to 33 s.", "Its runs, timed or not, include those on the perfect crystal, and any on an element, but not those behind its hull of competing phases."]}}